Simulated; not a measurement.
{"formula": "PdPtS2", "space_group": "Pmmm", "property": "lattice thermal conductivity", "of": {"temperature_K": 300}, "method": {"name": "the phonons' Boltzmann equation with three-phonon, four-phonon and isotope scattering, and wave-like tunnelling between branches, on forces from r²SCAN", "program": "The DFT code, phono3py 4.13 and FourPhonon 1.3, with our own scripts for the force constants", "known_error": "In our test of r²SCAN near 300 K on 44 crystals that are bonded in three dimensions, it lay typically 13% above single crystals' measured values and 50% above polycrystals', and one in ten was off by a factor of 2."}, "notes": ["Pd and Pt are ordered here on sites with like surroundings, over which a real sample may mix them at random. The conductivity is the ordered model's. Scattering by disorder is left out, so the disordered alloy's may be several times lower, above all where it mixes unlike masses.", "The conductivity is a mean over directions, for the perfect lattice as it is at 0 K, whether or not that survives to this temperature.", "The strongest bonds set the cubic forces' share, which says little of a loosely held atom.", "The carriers' medians are weighted by the heat that each mode carries, and that of the free path needn't be the product of the other two. These medians follow whichever modes still carry the heat, so more scattering can raise them.", "Branches are counted from the lowest at each wavevector.", "The phonons' mesh has 3,971 wavevectors, and a listed mode's share of the heat is that of all its equivalent wavevectors together. The modes nearest Γ also stand for the longer waves that the mesh misses, so their shares, and those of the lowest frequencies, depend on the mesh.", "The grains' walls are taken to scatter every phonon. The values by axis within one grain include tunnelling.", "Wavevectors q are in the reciprocal axes of the conventional cell.", "The values leave out spin–orbit coupling.", "The remaining notes are on the crystal's structure and ground state.", "The ground state's two gaps alone don't show whether spin–orbit coupling has inverted the bands."], "caution": "Some of these results are doubtful; see the notes after them.", "structure": {"cell": {"a": 3.497, "b": 3.496, "c": 6.142}, "sites": [["Pd", "1a", 0, 0, 0], ["Pt", "1h", 0.5, 0.5, 0.5], ["S", "2s", 0.5, 0, 0.2523]], "relaxed_in": "r²SCAN", "starting_structure": "a calculated one from the Open Quantum Materials Database"}, "values": {"conductivity_W_per_m_K": 52, "conductivity_by_axis_W_per_m_K": {"a": 44, "b": 70, "c": 42}, "isotopically_pure_conductivity_W_per_m_K": 57, "conductivity_in_100_nm_grains_W_per_m_K": 21, "conductivity_by_axis_within_one_100_nm_grain_W_per_m_K": {"a": 20, "b": 26, "c": 18}, "frequency_below_which_heat_is_carried_in_100_nm_grains_cm-1": {"50%": 87, "90%": 166}, "percent_of_heat_by_the_lowest_three_branches_in_100_nm_grains": 71, "lattice_thermal_diffusivity_mm2_per_s": 27, "isochoric_heat_capacity_MJ_per_m3_K": 1.93, "heat_carriers": {"median_free_path_nm": 150, "median_speed_km_per_s": 2.7, "median_lifetime_ps": 52, "percent_of_heat_capacity_that_carries_half_the_heat": 4.4}, "frequency_below_which_heat_is_carried_cm-1": {"50%": 66, "90%": 131}, "percent_of_heat_by_frequency_cm-1": {"0 to 40": 26, "40 to 60": 19, "60 to 80": 17, "80 to 100": 14, "100 to 120": 10, "120 to 140": 6, "140 to 160": 3, "over 160": 5}, "percent_of_heat_by_branch": {"1": 28, "2": 31, "3": 25, "4": 7, "5": 5, "6": 2, "7 to 12": 3}, "modes_that_carry_the_most_heat": [{"branch": 3, "at": "q = (0, 1/19, 0)", "equivalent_wavevectors": 2, "frequency_cm-1": 25, "speed_km_per_s": 4.9, "lifetime_ps": 550, "percent_of_heat": 1.4}, {"branch": 3, "at": "q = (1/19, 1/19, 0)", "equivalent_wavevectors": 4, "frequency_cm-1": 28, "speed_km_per_s": 4.1, "lifetime_ps": 380, "percent_of_heat": 1.2}, {"branch": 3, "at": "q = (1/19, 1/19, 1/11)", "equivalent_wavevectors": 8, "frequency_cm-1": 38, "speed_km_per_s": 4.8, "lifetime_ps": 140, "percent_of_heat": 1.0}, {"branch": 3, "at": "q = (0, 1/19, 1/11)", "equivalent_wavevectors": 4, "frequency_cm-1": 34, "speed_km_per_s": 5.0, "lifetime_ps": 200, "percent_of_heat": 0.9}, {"branch": 3, "at": "q = (1/19, 0, 0)", "equivalent_wavevectors": 2, "frequency_cm-1": 22, "speed_km_per_s": 4.2, "lifetime_ps": 440, "percent_of_heat": 0.8}, {"branch": 2, "at": "q = (1/19, 1/19, 1/11)", "equivalent_wavevectors": 8, "frequency_cm-1": 23, "speed_km_per_s": 3.0, "lifetime_ps": 270, "percent_of_heat": 0.8}, {"branch": 3, "at": "q = (0, 0, 1/11)", "equivalent_wavevectors": 2, "frequency_cm-1": 29, "speed_km_per_s": 5.8, "lifetime_ps": 230, "percent_of_heat": 0.8}, {"branch": 3, "at": "q = (1/19, 0, 1/11)", "equivalent_wavevectors": 4, "frequency_cm-1": 34, "speed_km_per_s": 5.1, "lifetime_ps": 150, "percent_of_heat": 0.7}], "heat_capacity_weighted_anharmonic_linewidth_percent_of_frequency": 0.29, "cubic_forces_at_classical_thermal_displacements_percent_of_harmonic": 14, "four_phonon_percent_of_heat_carrying_phonons_scattering": 8, "tunnelling_percent_of_conductivity": 0}, "ground_state": {"method": "r²SCAN", "program": "dft", "energy_above_hull_meV_per_atom": 3, "magnetic_order": "none"}, "notes_on_the_results": {"notes": ["The force constants were fitted to the forces in 128 randomly displaced supercells, without the long-range forces of Born charges, which couldn't be calculated.", "The conductivity would be 10% higher without four-phonon scattering, and 5% lower in the relaxation-time approximation.", "Our own correction for the longest sound waves, which phono3py's mesh samples poorly, gives 5% of the conductivity.", "By the fitted force constants, the lowest optical mode at Γ is 111 cm⁻¹, moving the atoms mostly along a, with 49% of its kinetic energy on Pd and 44% on Pt; and the lowest mode of the waves that double the cell, at q = (0, 0, 1/2), is 26 cm⁻¹, moving the atoms mostly along b, with 78% of its kinetic energy on Pt and 22% on S. Under 40 cm⁻¹ the fit can be off by tens of cm⁻¹, and can hide a weak instability. A mode can be low because its atoms are heavy, so these shares needn't show which atom is held most loosely.", "A separate calculation of its harmonic spectrum, by frozen waves, found no imaginary mode at its own wavevectors.", "The remaining notes are on the crystal's structure and ground state.", "In r²SCAN, a gap as narrow as this crystal's is often half the real one, or less."]}, "run_times": {"this_property": ["Drawing of randomly displaced supercells: 1 s on 4 vCPUs (AMD EPYC).", "r²SCAN single point, 124 runs: from 5 s (16 atoms, 4×4×4 k-mesh) to 47 s (32 atoms, 100 k-points) on 16 vCPUs (AMD EPYC), summing to 30 min.", "r²SCAN single point, 8 runs (16 atoms): from 20 s to 29 s (both of those: 63 k-points) on 4 vCPUs (AMD EPYC), summing to 3.2 min.", "phono3py and FourPhonon, phonon Boltzmann transport with three-phonon scattering and randomly sampled four-phonon processes, after a fit of force constants to given forces (4 atoms, 3,971 three-phonon q-points): 8.2 min on 16 vCPUs (AMD EPYC).", "Together these used 10 vCPU-hours."]}}